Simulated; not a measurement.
{"formula": "MgV6O5F19", "space_group": "P1", "property": "refractive index and optical absorption", "method": {"name": "r²SCAN+U+rVV10 by independent particles, moved to HSE06's gap, without excitons, local fields, phonons or spin–orbit coupling", "program": "dft", "known_error": "We have no test on magnets, and in our tests on 54 other crystals with direct gaps over 1.2 eV, it missed the refractive index measured below the gap by 3% on average."}, "notes": ["But for a few atoms, the crystal's cell is nearly 3 copies of a smaller one. The smaller cell's bands and phonon branches are folded into this one's zone, so a gap may be direct, or a state or mode lie at Γ, only by that folding.", "The onsets share the error of HSE06's gap. In our tests on seven magnetic oxides of Ti or V, HSE06's gap was 0.9 to 2.2 eV wider than the measured one.", "The remaining notes are on the crystal's structure and ground state.", "In our tests on five chlorides and bromides, the gap in r²SCAN with a U was up to 1.5 eV too narrow. We have tested no fluoride, whose gap may be several eV too narrow.", "r²SCAN+U+rVV10 can choose the wrong magnetic order, or give one to a crystal that really has none.", "A U can give moments to a compound with one d electron that really has none, as it does the metal SrVO₃, and VO₂, whose ions really pair."], "caution": "Some of these results are doubtful; see the notes after them.", "values": {"refractive_index_at_long_wavelengths": 1.85, "electronic_permittivity": 3.41, "refractive_index_at_589_nm": 1.91, "refractive_index_at_589_nm_by_polarisation": {"nearly perpendicular to the ab plane": 1.84, "at 18° from a": 1.85, "at 16° from b": 2.03}, "birefringence_at_long_wavelengths": 0.149, "birefringence_at_589_nm": 0.19, "abbe_number": 18, "onset_of_direct_absorption_at_1_per_μm_eV": 3.11, "onset_above_band_gap_eV": 0.12, "onset_of_direct_absorption_at_10_per_μm_eV": 3.77, "direct_absorption_at_589_nm_per_μm": 0, "efficiency_of_an_ideal_solar_cell_0.5_μm_thick_by_direct_absorption_percent": 1.8}, "structure": {"cell": {"a": 5.367, "b": 5.298, "c": 13.321, "alpha": 78.28, "beta": 90.05, "gamma": 89.66}, "sites": [["Mg", "1a", 0.0123, 0.0062, -0.0171], ["V", "1a", 0.2468, 0.4666, 0.4823], ["V", "1a", 0.3241, 0.1655, 0.1629], ["V", "1a", 0.324, 0.8523, 0.802], ["V", "1a", 0.7289, 0.9395, 0.4804], ["V", "1a", 0.757, 0.6445, 0.1639], ["V", "1a", 0.7567, 0.371, 0.801], ["O", "1a", 0.5429, 0.9505, 0.158], ["O", "1a", 0.4784, 0.5762, 0.799], ["O", "1a", 0.4804, 0.4385, 0.1659], ["O", "1a", 0.5432, 0.065, 0.8044], ["O", "1a", 0.5568, 0.6986, 0.474], ["F", "1a", 0.0375, 0.7836, 0.475], ["F", "1a", -0.031, 0.3715, 0.1558], ["F", "1a", 0.0492, 0.1303, 0.8296], ["F", "1a", 0.2269, 0.0716, 0.2886], ["F", "1a", 0.2582, 0.7756, 0.942], ["F", "1a", 0.28, 0.4638, 0.6118], ["F", "1a", 0.252, 0.2416, 0.0234], ["F", "1a", 0.2197, 0.9409, 0.6769], ["F", "1a", 0.273, 0.5464, 0.3503], ["F", "1a", 0.4486, 0.1707, 0.4898], ["F", "1a", 0.7413, 0.1022, 0.3533], ["F", "1a", 0.7999, 0.3886, 0.6727], ["F", "1a", 0.7572, 0.7387, 0.0214], ["F", "1a", 0.7524, 0.2704, 0.9436], ["F", "1a", 0.7996, 0.6324, 0.292], ["F", "1a", 0.7484, 0.9209, 0.6117], ["F", "1a", 0.9634, 0.2803, 0.4883], ["F", "1a", 0.966, 0.6403, 0.8121], ["F", "1a", 1.0485, 0.883, 0.1358]], "relaxed_in": "r²SCAN+U+rVV10 (U = 1 eV on V)", "starting_structure": "a calculated one from the Materials Project"}, "ground_state": {"method": "r²SCAN+U+rVV10", "program": "dft", "energy_above_hull_meV_per_atom": 39, "magnetic_order": "antiferromagnetic"}, "notes_on_the_results": {"notes": ["Every transition is moved up by 1.63 eV, which makes the least direct gap 3.01 eV, as in HSE06. The band gap in HSE06 is 2.99 eV, and without phonons nothing is absorbed between the two.", "The transition across r²SCAN+U+rVV10's least direct gap is forbidden or nearly so: its Kane energy 2|p|²/m is under 0.01 eV. The first transition at that point whose mean Kane energy is 1 eV or more lies 2.82 eV higher.", "Some polarisation reaches 1 per μm at 3.08 eV, but from 3.33 to 3.54 eV none does, and only at 5.07 eV do they all. The first polarisation lies at 38° from a and the last perpendicular to the ab plane, 86° apart. In between, the strongest absorption falls back to 0.06 per μm, at 3.42 eV.", "Up to 10 eV, the mean ε₂, smoothed by 0.1 eV, has 5 peaks, of which the lowest in energy and the most prominent are 2.4 at 3.9 eV, 3.2 at 5.3 eV, 3.3 at 5.9 eV and 4.6 at 6.5 eV.", "Sunlight (AM1.5G) offers 1.9 mA/cm² above the band gap of 2.99 eV, of which a film 500 nm thick on a mirror, with no reflection at its front, absorbs 0.7. With only the radiative loss of a perfect absorber with that gap, a film's efficiency would be 1.8%. That is as uncertain as the absorption near the edge.", "The shift exceeds the gap that it corrects, so the strength of the absorption near the edge is uncertain. Where that absorption is strong, the index is uncertain too, even at long wavelengths. In a magnet one shift for all transitions is crude, and those within an ion's own shell, which colour many such crystals, are missing. Local fields would lower the index and the absorption most for light polarised perpendicular to its layers. In our tests on four layered semiconductors, that index less the one within the layers was 0.2 to 0.6 too high, so a large birefringence may be half the real one, and a small one many times too small or of the wrong sign.", "A weaker band lies below the main absorption, and the onset at 1 per μm may be either's.", "The remaining notes are on the crystal's structure and ground state.", "The crystal's relaxation moved far from the starting structure."]}, "run_times": {"this_property": ["HSE06 single point with band energies (62 atoms, 8 k-points, bands at 7 k-points, spin-polarised): 3.6 min on 32 vCPUs (AMD EPYC).", "r²SCAN+U+rVV10 single point with independent-particle optics (62 atoms, 64 k-points, 478 bands, k·p interpolation between the k-points, spin-polarised): 9.1 min on 16 vCPUs (AMD EPYC).", "r²SCAN+U+rVV10 single point with independent-particle optics (62 atoms, 64 k-points, 1 k-point for the optics, 137 empty bands, spin-polarised): 26 min on 16 vCPUs (AMD EPYC).", "Together these used 11 vCPU-hours."]}}